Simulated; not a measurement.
{"step": "NH2* + O* → NH* + OH*", "face": "NiSi(010)", "about": "Part of a network of reactions for the thermal atomic layer deposition of NiSi on itself. The slab was cut from the crystal at rev-vdW-DF2's lattice (a = 5.156, b = 3.364, c = 5.600 Å), and is 6.7 Å thick, with its lowest 40% of atoms held and Ni and Si outermost. In rev-vdW-DF2 its surface energy is 16% above that of the lowest face that was tried, (111), at chemical potentials midway between those of the film's equilibria with its two neighbouring solids. In rev-vdW-DF2's tests of this slab with Cl, CO and an adatom, a finer k-mesh than the energies' moved an energy of adsorption by up to 0.01 eV (0.9%), a wider cell (where the site was the same) by 0.05 eV (3.9%), and more held layers by 0.03 eV (2.3%), where the percentages are of those energies' mean size. Large adsorbates in the wide cell also shift the top atoms sideways, by up to 0.5 Å, which those tests don't cover. ", "method": "Plane-wave PAW DFT in our DFT code. rev-vdW-DF2 made the structures and vibrations, from starts that learned potentials proposed, and r²SCAN+rVV10, optB88-vdW and RPBE are single points on those structures. optB88-vdW is close kin to rev-vdW-DF2, so their agreement shows little, and RPBE has no dispersion, so it binds large fragments too weakly. A star marks what is adsorbed. Each fragment is alone in its cell on a clean face, where a film that grows is crowded and rough. Energies are electronic, with no zero-point energy unless they say so. The slab is Ni40Si40, with its lowest 32 atoms held, in a cell of 1.16 nm² by 22.5 Å, with a dipole correction. Its k-mesh is 2×2 shifted for structures and 3×3 shifted for energies, which are extrapolated from a Gaussian smearing of 0.2 eV. Each energy had a search for lower electronic states. rev-vdW-DF2's also tested for a magnet, and the other methods have spin only where it found one. Wavenumbers are with the slab held still, so by the reduced mass the stretch of a bond to one of its atoms is too low, by up to about half where that atom is much the lighter. Reactants and products are each at their lowest found, and apart, from runs that aren't among those timed here. Atoms count as bonded within 1.22 times the sum of their covalent radii plus 0.1 Å, and hollows of different stacking aren't told apart.", "search": "The learned potential PET-MAD began 18 scans and 40 guesses with the bonds half made, and refined the lowest, which it also tried at 24 other places. Another learned potential climbed from 32 copies of the lowest tops. DFT tried 3 of the lowest paths, and a lower one may exist. Moves between sites and conformers are taken to be faster than the step. One calculator jumped between all these structures, which is the likely cause of any warning on its trajectory's energy.", "known_errors": ["Against 15 barriers of small molecules on Ru, Rh, Ir and NiAl, derived from measurements (three are those of functionals that match molecular beams, one of them RPBE), the mean absolute error was 0.41 eV (46% of the mean size) in rev-vdW-DF2, 0.50 (55%) in r²SCAN+rVV10, 0.35 (39%) in optB88-vdW and 0.16 (18%) in RPBE. On average rev-vdW-DF2 put the 7 from the gas 0.56 eV (77%) too low, the 5 splittings on the surface 0.29 eV (31%) too low and the 3 recombinations 0.28 eV (22%) too high. In rev-vdW-DF2, 29 differences between them of over 0.2 eV (0.87 on average) were 58% off, and 86% had the right sign. So rev-vdW-DF2 missed our pass mark (0.2 eV and 25%, with differences under 50% off and 85% right in sign). RPBE met it. Trends between faces are barely tested. No measured case had a halogen, a precursor or a large ligand, or was on Mo or a silicide.", "A random 162 steps were searched again on PET-MAD alone, about three times as hard and from another seed. In rev-vdW-DF2 its top was over 0.1 eV lower (about 14% of a typical barrier) in 24, and that much higher in 11. Only 10 of the lower ones were converged saddles that lead to the products, and those were at most 0.5 eV lower.", "As a test of the program alone, VASP made r²SCAN+rVV10 single points on the same structures for 1099 steps of smaller fragments without spin. Its barriers differed from our DFT code's by a mean 0.004 eV (0.6% of their mean size), and by at most 0.03."], "outcome": "The top is a saddle that was converged on DFT's forces, with a negative curvature along its mode. DFT relaxations from its two sides gave the structures before and after it. Those could stop at 0.05 eV/Å, so either may be a shelf and no true minimum.", "top_above_the_reactants_eV": {"rev-vdW-DF2": 1.03, "r²SCAN+rVV10": 1.13, "optB88-vdW": 1.05, "RPBE": 0.98, "range": "0.15 eV, 14% of their mean size (0.10 eV without RPBE)"}, "reaction_energy_eV": {"rev-vdW-DF2": 0.2, "r²SCAN+rVV10": 0.13, "optB88-vdW": 0.23, "RPBE": 0.17, "range": "0.10 eV, 55% of their mean size (0.10 eV without RPBE)", "signs": "agree"}, "rates": {"about": "By transition-state theory, at kT/h over the highest in free energy of the top and the two sides, with no tunnelling, diffusion or count of equivalent paths. Where two fragments meet, a constant is per site, and is to be multiplied by both coverages. The adsorbate's atoms vibrate harmonically on a rigid slab, with imaginary modes and those under 50 cm⁻¹ raised to that, which understates the entropy of what is loosely bound.", "°C": [200, 300, 400], "forward": {"rev-vdW-DF2_zero_point_change_to_the_top_eV": -0.13, "rev-vdW-DF2_prefactor_over_the_top_at_300_°C_per_s": "7.0e+12", "log10_rate_constant_per_s": {"rev-vdW-DF2": [3.2, 4.9, 6.1], "r²SCAN+rVV10": [2.1, 4.0, 5.4], "optB88-vdW": [3.1, 4.8, 6.0], "RPBE": [3.8, 5.4, 6.5], "range": [1.7, 1.4, 1.1], "range_without_RPBE": [1.1, 0.9, 0.7]}}, "backward": {"rev-vdW-DF2_zero_point_change_to_the_top_eV": -0.08, "rev-vdW-DF2_prefactor_over_the_top_at_300_°C_per_s": "2.1e+12", "log10_rate_constant_per_s": {"rev-vdW-DF2": [4.3, 5.7, 6.6], "r²SCAN+rVV10": [2.6, 4.3, 5.4], "optB88-vdW": [4.5, 5.9, 6.8], "RPBE": [4.6, 5.9, 6.9], "range": [2.0, 1.6, 1.5], "range_without_RPBE": [1.9, 1.6, 1.4]}}}, "in_rev-vdW-DF2": {"apart": {"NH2*": "N to 2 Si", "O*": "O to 2 Si", "NH*": "N to 1 Ni and 2 Si", "OH*": "O to 1 Si"}, "along_the_path": {"before": {"eV_against_the_top_on_the_structures_mesh": -1.05, "parting_N1–H2_Å": 1.03, "forming_H2–O4_Å": 2.66, "bonded": "N to 2 Si; O to 2 Si"}, "top": {"eV_against_the_top_on_the_structures_mesh": 0.0, "parting_N1–H2_Å": 1.23, "forming_H2–O4_Å": 1.36, "bonded": "N to 2 Si; O to 1 Si"}, "after": {"eV_against_the_top_on_the_structures_mesh": -0.87, "parting_N1–H2_Å": 3.92, "forming_H2–O4_Å": 0.97, "bonded": "N to 1 Ni and 2 Si; O to 1 Si"}}, "at_the_top": {"bonds_to_the_slab_Å": {"N1–Si(s)": [1.86, 1.92], "O4–Si(s)": [1.61]}, "own_bonds_Å": {"N1–H2": 1.23, "N1–H3": 1.03}, "bader_charge_e": -2.21, "bader_charges_e": {"N1": -1.69, "H2": 0.53, "H3": 0.38, "O4": -1.43}, "work_function_eV": {"clean": 5.01, "with_it": 4.96}, "largest_move_of_a_slab_atom_Å": 0.5, "wavenumbers_cm-1": "1080i 145 214 361 507 531 756 798 964 1387 1502 3339", "structure_Å": "N1 0.00 0.00 1.18; H2 0.48 1.10 1.44; H3 -0.46 -0.33 2.05; O4 0.61 2.45 1.51; Si(s) 0.95 -1.27 0.11; Si(s) -1.15 0.75 -0.08; Si(s) 1.10 3.24 0.20"}}, "run_times": ["a search for a fragment's poses with the learned potential PET-MAD (83 atoms): 123 s on 16 vCPUs (Intel Xeon).", "a search for a step's saddles with the learned potential PET-MAD (84 atoms): 592 s on 16 vCPUs (AMD EPYC).", "rev-vdW-DF2 search for a saddle and its ends in our DFT code, with the learned potential PET-MAD choosing the steps (84 atoms): 4,159 s on 16 vCPUs (AMD EPYC).", "rev-vdW-DF2 relaxation of a slab in our DFT code (80 atoms): 40 s on 16 vCPUs (Intel Xeon).", "rev-vdW-DF2 single point on a slab in our DFT code, with a search for lower electronic states, 3 runs (80 to 84 atoms): 25 to 801 s each on 16 vCPUs (AMD EPYC, Intel Xeon).", "r²SCAN+rVV10 single point on a slab in our DFT code, with a search for lower electronic states, 2 runs (80 to 84 atoms): 138 to 243 s each on 16 vCPUs (AMD EPYC, Intel Xeon).", "optB88-vdW single point on a slab in our DFT code, with a search for lower electronic states, 2 runs (80 to 84 atoms): 48 to 120 s each on 16 vCPUs (Intel Xeon).", "RPBE single point on a slab in our DFT code, with a search for lower electronic states, 2 runs (80 to 84 atoms): 28 to 48 s each on 16 vCPUs (AMD EPYC, Intel Xeon).", "searches for saddles and their ends with a learned potential, and not DFT (84 atoms): 32 s on one shared H100.", "rev-vdW-DF2 force constants of an adsorbate by finite differences in our DFT code (84 atoms): 283 s on 16 vCPUs (AMD EPYC)."]}